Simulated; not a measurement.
{"formula": "CrFeNi6", "space_group": "P4/mmm", "property": "magnetic ground state among collinear orders", "method": {"name": "r²SCAN", "program": "dft", "known_error": "On metals of V to Ni other than oxides and halides in our tests, it told rightly whether a magnet has a net moment or is an antiferromagnet in 82 of 96, made strong magnets' net moments 14% too large on average, and gave moments to 13 of 22 that have no magnetic order. Its competing phases and elements may have used any of our builds. Put on one zero, their energies agreed within 0.13 meV per atom in nine of ten, but about one magnetic run in fifty ended in another state."}, "notes": ["The moments are spins alone, and a site's is that within a sphere whose radius is about 0.4 of its atom's shortest bond.", "A label such as Ni1 counts that element's sites, in the structure's order.", "The polarisation is averaged over about 0.1 eV.", "Moments that are too large can reverse the polarisation's sign, as they do in iron.", "r²SCAN puts the magnetic metals Cr, Fe and Co too low in energy beside many of their compounds, so one that has been made can seem unstable, most of all where that element is among its competing phases.", "In our tests r²SCAN made most magnetic metals' net moments too large, a few by over half. A weak moment can be several times too large, and even a large one may not be real."], "caution": "Some of these results are doubtful; see the notes after them.", "structure": {"cell": {"a": 3.529, "c": 7.055}, "sites": [["Cr", "1a", 0, 0, 0], ["Fe", "1b", 0, 0, 0.5], ["Ni", "1c", 0.5, 0.5, 0], ["Ni", "1d", 0.5, 0.5, 0.5], ["Ni", "4i", 0, 0.5, 0.2546]], "relaxed_in": "r²SCAN", "starting_structure": "a calculated one from the Alexandria database"}, "values": {"magnetic_order": "ferromagnetic", "kind_of_order_is_decided_in_this_method": true, "net_moment_μB_per_formula_unit": 9.62, "magnetisation_T": 1.28, "site_moments_μB": {"Cr": 2.66, "Fe": 3.18, "Ni1": 0.58, "Ni2": 0.78, "Ni3": 0.69}, "spin_polarisation_at_fermi_level_percent": 33, "list_of_orders": [{"order": "parallel spins", "energy_meV_per_magnetic_atom": 0}, {"order": "spins opposed in half of the Cr–Fe pairs at 3.53 Å and all of the Cr–Cr pairs at 3.53 Å", "energy_meV_per_magnetic_atom": 14.1}, {"order": "spins opposed in half of the Cr–Fe pairs at 3.53 Å and none of the Cr–Cr pairs at 3.53 Å", "energy_meV_per_magnetic_atom": 24}, {"order": "Cr opposed to Fe (spins opposed in all of the Cr–Fe pairs at 3.53 Å and none of the Cr–Cr pairs at 3.53 Å)", "energy_meV_per_magnetic_atom": 27}]}, "ground_state": {"method": "r²SCAN", "program": "dft", "energy_above_hull_meV_per_atom": 20}, "notes_on_the_results": {"notes": ["By their coarse meshes of k-points, the list's energies can be several meV off.", "This is the lowest state found from 12 collinear starts. The list's distances and energies, per Cr or Fe or Ni atom, are from rougher runs with fewer k-points, on the structure relaxed from parallel spins. With the two compared states relaxed and with the full k-points, the best other state of short period (spins opposed in half of the Cr–Fe pairs at 3.53 Å and none of Cr–Cr at 3.53 Å) lies 23 meV per Cr or Fe or Ni atom higher. An order that turns over less often, as with two layers up and two down, or unevenly, as with one spin in four, lies closer to parallel spins, at +14.1 meV per Cr or Fe or Ni atom in the rougher runs, but isn't counted as the best other state. The list leaves out further states, from +64 up."]}}